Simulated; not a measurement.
{"formula": "LaThN2", "space_group": "R-3m", "property": "relaxed structure and formation energy", "method": {"name": "r²SCAN", "program": "our DFT code", "known_error": "On compounds other than oxides and halides in our tests, it missed measured formation enthalpies by 0.06 eV per atom and volumes by 1.6% on average. Its competing phases and elements may have used any of our builds. Put on one zero, their energies agreed within 0.13 meV per atom in nine of ten, but about one magnetic run in fifty ended in another state."}, "notes": ["A learned potential took the relaxation's first steps, and DFT finished it. No distortion of lower symmetry was looked for, except any that an order of spins or orbitals brings, so the crystal may be unstable against one.", "The values with spin–orbit coupling rest on a further run, with no atom moved. All the others leave it out. In our tests on ThN and ThTe, the coupling raised the formation energy by 0.01 eV per atom in our DFT code, but by 0.06 and 0.03 in VASP.", "The hull is built from a list of measured and predicted phases of these elements, in the same method. Most of those were relaxed by a learned potential and then loosely by DFT, which in a few left the potential's cell as it was.", "In our tests the cohesive energies of Th to Cm missed by up to 1 eV per atom.", "The states at the Fermi level are averaged over about 0.1 eV.", "The formation energy is relative to double hcp La, fcc Th and N₂ molecules.", "The relaxed crystal is itself among the listed phases, one from the Materials Project.", "Thorium has no stable isotope, so this crystal is radioactive."], "caution": "Some of these results are doubtful; see the notes after them.", "structure": {"cell": {"a": 3.696, "c": 18.175}, "sites": [["La", "3a", 0, 0, 0], ["Th", "3b", 0, 0, 0.5], ["N", "6c", 0, 0, 0.2417]], "relaxed_in": "r²SCAN", "before_relaxation": {"source": "a calculated one from the Materials Project", "space_group": "R-3m", "cell": {"a": 3.698, "c": 18.142}, "sites": [["La", "3a", 0, 0, 0], ["Th", "3b", 0, 0, 0.5], ["N", "6c", 0, 0, 0.242]]}}, "values": {"formation_energy_eV_per_atom": -1.697, "energy_above_hull_meV_per_atom": 0, "cohesive_energy_eV_per_atom": 6.56, "band_gap_eV": 0.0, "states_at_fermi_level_per_eV_per_atom": 0.33, "unenhanced_sommerfeld_coefficient_mJ_per_K2_per_mol_of_atoms": 0.79, "density_g_per_cm3": 9.24, "volume_Å3_per_atom": 17.92, "magnetic_order": "none", "formation_energy_with_spin_orbit_eV_per_atom": -1.698, "band_gap_with_spin_orbit_eV": 0.0, "states_at_fermi_level_with_spin_orbit_per_eV_per_atom": 0.33, "dimensions_of_bonding": 3, "is_polar": false, "nearest_neighbours_Å": {"Th–N": 2.53, "La–N": 2.71}, "neighbours": {"La": "6 N at 2.71 Å, 6 La at 3.70 Å and 6 Th at 3.71 Å [LaN₆ octahedron, angles 86 to 94°]", "Th": "6 N at 2.53 Å, 6 Th at 3.70 Å and 6 La at 3.71 Å [ThN₆ octahedron, angles 86 to 94°]", "N": "3 Th at 2.53 Å and 3 La at 2.71 Å"}, "lowest_mixture_of_other_formulas": [{"formula": "La2ThN3", "space_group": "P-3m1", "share_of_atoms": 0.5, "formation_energy_eV_per_atom": -1.66, "structure_is_by_analogy": true}, {"formula": "LaTh2N3", "space_group": "Fddd", "share_of_atoms": 0.5, "formation_energy_eV_per_atom": -1.709, "structure_is_by_analogy": true}], "energy_above_that_mixture_meV_per_atom": -12}, "notes_on_the_results": {"notes": ["Through its 6 N, La shares edges with 6 La and 6 Th, and corners with 6 Th. Through its 6 N, Th shares edges with 6 La and 6 Th, and corners with 6 La.", "Learned potentials relaxed some other structures of this formula and put them higher, and DFT didn't calculate them, so one may still be lower. The nearest is in space group P4/mmm, and is estimated to lie about 50 meV per atom higher.", "No lower state came from starting with parallel or opposed spins."]}, "run_times": {"relaxation_and_ground_state": ["The learned potential PET-MAD, first guess at the structure, which DFT may not use (4 atoms): 11 s on 4 vCPUs (AMD EPYC).", "Our DFT code, r²SCAN single point, 9 runs: from 6 s (4 atoms, 196 k-points, spin-polarised) to 58 s (8 atoms, 256 k-points, spin-polarised, light settings) on 4 vCPUs, summing to 2.2 min.", "Our DFT code, r²SCAN relaxation, 2 runs (4 atoms, 5 steps): 9 s (500 k-points) and 12 s (2,916 k-points) on 4 vCPUs.", "Our DFT code, r²SCAN single point with band energies (4 atoms, 784 k-points, bands at 300 k-points): 10 s on 4 vCPUs (AMD EPYC).", "Our DFT code, r²SCAN single point with density of states (4 atoms, 2,048 k-points): 15 s on 4 vCPUs (AMD EPYC).", "Our DFT code, r²SCAN+SOC single point with density of states (4 atoms, 2,048 k-points): 11 s on 16 vCPUs (AMD EPYC).", "Together these used 16 vCPU-minutes."]}}